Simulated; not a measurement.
{"fragment": "cyclo[CH(SiCl3)CHCHCHCH]", "formula": "SiC5H5Cl3", "face": "Mo₅Si₃(110)", "about": "Part of a network of reactions for the thermal atomic layer deposition of Mo5Si3 on itself. The slab was cut from the crystal at rev-vdW-DF2's lattice (a = 9.661, c = 4.905 Å), and is 6.8 Å thick, with its lowest 39% of atoms held and Si outermost. In rev-vdW-DF2 it had the lowest surface energy of 18 endings of 3 low-index faces that aren't polar, each in its smallest cell, at chemical potentials midway between those of the film's equilibria with its two neighbouring solids. In rev-vdW-DF2's tests of this slab with Cl, CO and an adatom, a finer k-mesh than the energies' moved an energy of adsorption by up to 0.01 eV (0.7%), a wider cell (where the site was the same) by 0.010 eV (0.5%), and more held layers by 0.11 eV (5.8%), where the percentages are of those energies' mean size.", "method": "Plane-wave PAW DFT. rev-vdW-DF2 made the structures and vibrations, from starts that learned potentials proposed, and r²SCAN+rVV10, optB88-vdW and RPBE are single points on those structures. optB88-vdW is close kin to rev-vdW-DF2, so their agreement shows little, and RPBE has no dispersion, so it binds large fragments too weakly. A star marks what is adsorbed. Each fragment is alone in its cell on a clean face, where a film that grows is crowded and rough. Energies are electronic, with no zero-point energy unless they say so. The slab is Mo30Si24, with its lowest 21 atoms held, in a cell of 1.01 nm² by 25 Å, with a dipole correction. Its k-mesh is 2×2 shifted for structures and 3×3 for energies, which are extrapolated from a Gaussian smearing of 0.2 eV. Each energy had a search for lower electronic states. rev-vdW-DF2's also tested for a magnet, and the other methods have spin only where it found one. Free molecules and solids were relaxed in rev-vdW-DF2 too, in cells and meshes of their own, and each method has one cutoff for them and the slab. Atoms count as bonded within 1.22 times the sum of their covalent radii plus 0.1 Å, and hollows of different stacking aren't told apart. Wavenumbers are with the slab held still, so by the reduced mass the stretch of a bond to one of its atoms is too low, by up to about half where that atom is much the lighter.", "search": "The learned potential PET-MAD relaxed 112 starts, which were made by bringing the free molecule down onto the face, so a form that lies behind a barrier isn't among them. It then tried 96 changes to the lowest. Another learned potential relaxed 144 more starts. DFT relaxed 5 of the proposed structures.", "known_errors": ["Against 9 binding energies of H, O and small molecules on Ru, Rh and Ir, derived from measurements, the mean absolute error was 0.33 eV (29% of the mean size) in rev-vdW-DF2, 0.49 (43%) in r²SCAN+rVV10, 0.33 (29%) in optB88-vdW and 0.29 (25%) in RPBE. In rev-vdW-DF2, all of them were too strong. RPBE's error is mostly that of NH₃ and two alkanes, which it binds too weakly or not at all. In rev-vdW-DF2, 7 differences between them of over 0.2 eV (0.61 on average) were 25% off, and 100% had the right sign. So rev-vdW-DF2 missed our pass mark (0.2 eV and 25%, with differences under 50% off and 85% right in sign). Trends between faces are barely tested. No measured case had a halogen, a precursor or a large ligand, or was on Mo or a compound.", "A random 75 early fragments were searched again, about three times as hard and from another seed. In rev-vdW-DF2 that found a state over 0.1 eV lower (3% of a mean formation energy) in 6 of them, by at most 0.8 eV. The larger ones among them had had about 50 to 65 starts on PET-MAD, where later ones have 112."], "adsorption_energy_eV": {"reaction": "cyclo[CH(SiCl3)CHCHCHCH](g) → cyclo[CH(SiCl3)CHCHCHCH]*", "rev-vdW-DF2": -1.7, "r²SCAN+rVV10": -1.83, "optB88-vdW": -1.68, "RPBE": -0.29, "range": "1.54 eV, 112% of their mean size (0.15 eV without RPBE)", "signs": "agree"}, "formation_energy_eV": {"reaction": "3 HCl(g) + SiH4(g) + 5 CH4(g) → cyclo[CH(SiCl3)CHCHCHCH]* + 11 H2(g)", "rev-vdW-DF2": 1.74, "r²SCAN+rVV10": 2.25, "optB88-vdW": 1.64, "RPBE": 4.23, "range": "2.59 eV, 105% of their mean size (0.61 eV without RPBE)", "signs": "agree"}, "desorption": {"about": "Whole, by detailed balance with an ideal gas, assuming that every collision sticks with no barrier, on 15 sites a nm². It may react sooner. The adsorbate's atoms vibrate harmonically on a rigid slab, with imaginary modes and those under 50 cm⁻¹ raised to that, which understates the entropy of what is loosely bound.", "°C": [200, 300, 400], "rev-vdW-DF2_zero_point_change_on_adsorbing_eV": 0.03, "free_energy_of_adsorption_at_10_Pa_eV": {"rev-vdW-DF2": [-0.17, 0.14, 0.45], "r²SCAN+rVV10": [-0.31, 0.0, 0.31], "optB88-vdW": [-0.15, 0.16, 0.47]}, "log10_rate_constant_per_s": {"rev-vdW-DF2": [2.0, 5.0, 7.1], "r²SCAN+rVV10": [0.5, 3.8, 6.0], "optB88-vdW": [2.1, 5.1, 7.2], "range": [1.6, 1.3, 1.2]}, "unbound_at_this_structure_or_too_weakly_bound_for_a_rate_in": ["RPBE"]}, "in_rev-vdW-DF2": {"bonded": "C to 1 Si (×2); C to 1 Mo (×2)", "bonds_to_the_slab_Å": {"C7–Si(s)": [1.92], "C9–Si(s)": [1.92], "C11–Mo(s)": [2.52], "C13–Mo(s)": [2.54]}, "own_bonds_Å": {"Cl1–Si2": 2.05, "Si2–Cl3": 2.06, "Si2–Cl4": 2.05, "Si2–C5": 1.88, "C5–C7": 1.55, "C7–C9": 1.55, "C9–C11": 1.51, "C5–C13": 1.51, "C11–C13": 1.39}, "bader_charge_e": -1.34, "bader_charges_e": {"Cl1": -0.73, "Si2": 2.79, "Cl3": -0.73, "Cl4": -0.73, "C5": -0.66, "C7": -0.6, "C9": -0.6, "C11": -0.14, "C13": -0.15}, "work_function_eV": {"clean": 4.92, "with_it": 4.74}, "d_band_centre_of_the_bonded_atoms_when_clean_eV": -0.32, "largest_move_of_a_slab_atom_Å": 0.18, "wavenumbers_cm-1": "20 23 24 74 91 98 152 158 182 215 236 272 299 398 472 556 568 575 668 714 730 755 789 863 888 912 947 980 1015 1051 1071 1130 1170 1189 1203 1285 1425 2859 2965 2996 3057 3088", "poses_and_their_eV_above_it_on_the_structures_mesh": [["C to 1 Si (×2); C to 1 Mo (×2)", 0.0], ["C to 1 Si (×2); C to 1 Mo (×2)", 0.31], ["C to 1 Si (×2)", 0.31]], "structure_Å": "Cl1 0.00 0.00 4.65; Si2 -1.91 0.03 3.91; Cl3 -2.73 -1.84 4.07; Cl4 -3.04 1.35 5.02; C5 -1.86 0.52 2.10; H6 -1.22 -0.27 1.65; C7 -1.32 1.95 1.82; H8 -0.55 2.30 2.52; C9 -2.57 2.87 1.75; H10 -2.75 3.49 2.64; C11 -3.67 1.90 1.43; H12 -4.72 2.21 1.45; C13 -3.25 0.58 1.52; H14 -3.95 -0.26 1.62; Si(s) -0.66 1.95 0.02; Si(s) -2.56 3.78 0.05; Mo(s) -3.17 1.21 -0.94"}, "run_times": ["a search for a fragment's poses with the learned potential PET-MAD (68 atoms): 718 s on 16 vCPUs (AMD EPYC).", "relaxations with a learned potential, and not DFT (68 atoms): 28 s on one shared H100.", "rev-vdW-DF2 relaxation of a slab, 6 runs (54 to 68 atoms): 20 to 272 s each on 16 vCPUs (AMD EPYC, Intel Xeon).", "rev-vdW-DF2 single point on a slab, with a search for lower electronic states, 3 runs (54 to 68 atoms): 17 to 179 s each on 16 vCPUs (AMD EPYC, Intel Xeon).", "r²SCAN+rVV10 single point on a slab, with a search for lower electronic states, 2 runs (54 to 68 atoms): 51 to 136 s each on 16 vCPUs (AMD EPYC).", "optB88-vdW single point on a slab, with a search for lower electronic states, 2 runs (54 to 68 atoms): 41 to 42 s each on 16 vCPUs (AMD EPYC, Intel Xeon).", "RPBE single point on a slab, with a search for lower electronic states, 2 runs (54 to 68 atoms): 28 to 41 s each on 16 vCPUs (AMD EPYC, Intel Xeon).", "rev-vdW-DF2 force constants of an adsorbate by finite differences in the DFT code, 3 runs (68 atoms): 370 to 1,104 s each on 16 vCPUs (Intel Xeon)."]}